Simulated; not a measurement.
{"material": "amorphous SiO₂/largely crystalline HfO₂ with an oxide layer of 50% Gd and 50% La", "family": "dipole layers between amorphous silica and largely crystalline hafnia", "design": {"dopant": "La", "codopant": "Gd", "share": 50}, "added_cations_1e14_per_cm2": {"Gd": 3.63, "La": 3.63}, "method": "Learned potentials made this structure. NEP89 quenched the two films, and PET-MAD relaxed them, and then, with every mass set to 25 u, melted the middle of the stack at 5000 K, held it at 3200 K for 4.5 ps, cooled it to 1400 K in 9 ps and then to 100 K, and relaxed it. r²SCAN in VASP at 420 eV (PAW, Γ point, dipole correction) then relaxed it for up to 12 steps, towards 0.12 eV/Å. Atoms tagged 0 stayed where the potentials put them, and those tagged 2 moved as one body. A threshold shift is the vacuum step of a blank, which is the same stack with a layer of HfO₂, less this stack's. The learned potential is poor for open 4f shells, so it melted Y in place of Gd, and only the DFT relaxation tells the two apart. There Gd is trivalent, with its 4f electrons held in the core, so their levels are left out of the gap. Our DFT code has no PAW file of Eu, Gd or Yb with 4f in the core, so VASP calculated these cells. The undoped ones are our DFT code's.", "check_against_measurements": "This method missed its check: for six elements, differences between mean shifts were 0.32 V off, where 0.25 was allowed and predicting no change gives 0.44. That supports a large change's direction, and not its size. The other quantities are unchecked. Measured with Gd alone, in other stacks: about −0.35 V from a cap of unknown dose, though +0.11 V without the gate's silicon overlayer (Caraveo-Frescas et al., Applied Physics Letters, 2012).", "limits": "There is no silicon channel, gate metal or fixed charge, and the layer was put at the interface by hand. The potentials have no explicit long-range electrostatics. PET-MAD's energies favour large dipoles more than r²SCAN's do, so it probably exaggerates differences between layers. The slab's free faces can set its gap. The melt's height is fixed by an assumed volume for each oxide, which the added thickness mostly repeats.", "note": "This is one small glass. Its step scatters from glass to glass by 0.6 to 1.2 V, depending on the layer, so only the mean of many is a prediction. A state's shares are of its weight inside VASP's PAW spheres, and another division would give other shares.", "zero_of_the_shifts": "The blank only adds HfO₂ to HfO₂, which should shift nothing, yet its vacuum step lies 0.26 ± 0.05 V from that of the stack with no layer, for an unknown cause. So the zero of these shifts is unsure by about that much, and those from the blank were mostly more negative than the measured ones.", "threshold_shift_of_all_cells_V": {"mean": -0.617, "standard_error": 0.077, "cells": 128, "mean_from_the_stack_with_no_layer": -0.352}, "r2SCAN": {"vacuum_step_hafnia_less_silica_eV": 0.678, "slab_gap_eV": 3.54, "highest_filled_state_shares": {"O": 0.95, "Si": 0.0, "Hf": 0.05, "La": 0.0, "Gd": 0.0}, "lowest_empty_state_shares": {"O": 0.46, "Si": 0.27, "Hf": 0.0, "La": 0.01, "Gd": 0.26}, "threshold_shift_V": -2.092, "largest_force_left_eV_per_angstrom": 0.381, "dopants": {"Gd": {"effective_coordination_number": 4.85, "oxygen_bond_angstrom": 2.245, "share_of_its_oxygens_on_Si": 0.75, "share_of_its_oxygens_on_Hf": 0.31}, "La": {"effective_coordination_number": 6.11, "oxygen_bond_angstrom": 2.464, "share_of_its_oxygens_on_Si": 0.36, "share_of_its_oxygens_on_Hf": 0.76}}, "Si_O_Si_bridges": 40, "oxygens_on_one_Si": 16, "O_O_bonds": 0}, "structure_from_the_learned_potentials": {"cell_angstrom": [10.5, 10.5, 29.0], "elements": "O O O O O Si Si O Si Si Si O Si Si O O O Si O Si Si O O Si Si Si O O O O O Si O O O O O O O O Si O O O Si O O O O O O O O Si O O O Si Si O Si Si Si O Si O Si O O O O O Hf O O O Hf O Hf O O O O O O O Hf O O O Hf Hf O O O O Hf O O O O O O Hf Hf O Hf O Hf O O Hf O O Hf Hf O O Hf O Hf O Hf O Hf O Hf O O Hf O Hf O O Hf O O O O O O O Hf Hf O O La O O O O Gd O O Gd La O Gd La O O La O Gd", "tags": "10101100000011110010110100110001001100111010000101011100101101001011011021122222121211221221222121211111111222211122211221121112221212122121121111111111111111111111", "positions_angstrom": [[7.908, 5.771, 12.347], [6.463, 9.793, 5.145], [1.36, 7.892, 19.457], [7.145, 3.904, 5.526], [3.895, 5.672, 12.53], [9.442, 0.876, 8.932], [5.062, 9.721, 5.983], [4.737, 3.018, 6.069], [2.286, 0.317, 6.063], [1.471, 7.931, 7.332], [6.609, 5.971, 8.418], [3.157, 4.156, 7.799], [2.468, 5.37, 11.912], [7.753, 5.03, 10.965], [1.297, 8.213, 8.936], [1.568, 4.353, 12.837], [5.326, 6.929, 8.044], [5.747, 4.28, 6.261], [0.394, 3.955, 15.32], [3.699, 2.698, 7.259], [1.258, 9.537, 9.879], [2.597, 4.865, 10.345], [3.79, 0.089, 5.427], [0.42, 3.536, 13.66], [8.681, 3.822, 6.094], [6.807, 9.943, 8.412], [10.277, 10.238, 9.688], [2.545, 10.481, 9.459], [4.597, 8.189, 5.873], [6.177, 4.528, 7.812], [0.676, 4.201, 8.438], [3.332, 1.39, 9.659], [8.748, 3.639, 7.714], [8.982, 10.395, 5.206], [7.015, 3.633, 11.379], [6.773, 5.897, 9.994], [1.889, 9.407, 6.774], [8.011, 6.479, 7.697], [9.662, 2.288, 9.672], [7.724, 0.769, 8.927], [2.147, 4.019, 9.091], [4.516, 2.015, 8.478], [0.87, 1.973, 13.593], [9.978, 0.842, 7.422], [9.97, 1.032, 5.806], [5.452, 10.163, 7.522], [8.366, 7.775, 5.383], [2.15, 2.473, 9.591], [2.732, 6.909, 7.079], [1.343, 9.257, 11.469], [0.962, 0.732, 5.198], [8.321, 8.944, 14.971], [4.208, 1.433, 10.994], [10.465, 0.665, 14.1], [9.45, 2.54, 5.447], [2.49, 1.681, 6.936], [0.493, 4.045, 18.862], [7.912, 9.303, 5.724], [1.49, 8.037, 12.568], [6.508, 9.215, 9.804], [9.066, 6.73, 6.438], [9.823, 4.986, 16.102], [4.341, 6.862, 6.734], [4.889, 5.607, 5.829], [6.168, 9.25, 11.447], [9.337, 5.275, 5.756], [9.709, 3.776, 9.003], [0.321, 7.712, 13.631], [0.046, 7.358, 6.768], [1.606, 6.72, 11.656], [9.121, 4.792, 10.096], [7.828, 9.237, 7.358], [9.676, 9.554, 22.315], [7.036, 2.754, 19.408], [7.144, 5.321, 19.251], [0.288, 0.804, 22.036], [7.007, 7.804, 23.406], [5.856, 2.554, 23.845], [4.416, 2.552, 22.326], [3.048, 9.546, 23.788], [9.287, 9.652, 20.287], [0.603, 6.055, 23.851], [9.81, 1.024, 15.588], [5.856, 6.058, 23.845], [9.453, 2.41, 20.221], [6.766, 9.869, 19.106], [7.008, 4.305, 23.411], [3.046, 6.049, 23.799], [1.45, 0.55, 19.288], [0.289, 4.303, 22.039], [9.673, 2.555, 22.318], [0.257, 9.482, 18.953], [3.01, 0.803, 21.84], [5.536, 4.302, 22.029], [3.047, 2.545, 23.804], [2.786, 6.131, 18.279], [9.674, 6.055, 22.314], [8.803, 5.601, 15.046], [0.604, 2.552, 23.855], [9.044, 4.13, 17.273], [4.727, 0.826, 17.995], [9.175, 8.396, 17.96], [2.749, 2.394, 17.933], [4.298, 2.361, 16.823], [5.237, 6.103, 16.502], [0.604, 9.695, 16.981], [7.136, 0.108, 14.078], [5.537, 7.801, 22.02], [4.419, 6.05, 22.325], [3.013, 7.79, 21.84], [8.295, 2.558, 23.783], [3.402, 7.697, 19.463], [4.083, 9.594, 20.181], [5.055, 4.235, 17.503], [1.756, 7.8, 23.425], [1.754, 4.299, 23.431], [8.264, 4.304, 21.826], [6.977, 0.034, 16.352], [0.875, 5.929, 18.67], [8.263, 0.808, 21.826], [7.004, 0.805, 23.409], [4.633, 6.096, 20.141], [7.994, 0.945, 19.762], [8.295, 9.555, 23.776], [8.839, 4.141, 19.397], [5.271, 9.718, 14.325], [3.355, 0.937, 19.615], [3.011, 4.292, 21.847], [0.605, 9.552, 23.852], [4.42, 9.551, 22.317], [9.153, 0.287, 13.243], [1.756, 0.8, 23.427], [6.192, 7.573, 17.462], [0.292, 7.805, 22.031], [5.5, 4.247, 19.564], [5.856, 9.554, 23.839], [8.296, 6.058, 23.778], [9.651, 5.998, 20.009], [8.266, 7.802, 21.824], [3.728, 8.707, 17.741], [4.368, 2.611, 20.199], [5.534, 0.804, 22.024], [8.959, 9.875, 16.58], [5.635, 9.57, 17.495], [9.434, 3.655, 13.15], [3.629, 1.782, 15.157], [0.525, 2.129, 17.422], [0.271, 6.165, 16.775], [3.848, 6.963, 15.506], [4.634, 8.926, 11.685], [6.754, 2.018, 14.239], [4.848, 7.399, 13.432], [9.218, 0.71, 18.202], [7.02, 8.344, 12.485], [6.294, 1.883, 10.537], [7.7, 7.62, 19.532], [1.23, 10.152, 14.304], [8.714, 7.339, 13.634], [1.855, 8.166, 15.736], [6.59, 0.294, 11.913], [2.804, 8.333, 13.478], [3.453, 0.306, 13.357], [6.128, 5.76, 14.825], [7.464, 4.043, 13.84]]}, "structure_after_r2SCAN": {"cell_angstrom": [10.5, 10.5, 29.0], "elements": "O O O O O Si Si O Si Si Si O Si Si O O O Si O Si Si O O Si Si Si O O O O O Si O O O O O O O O Si O O O Si O O O O O O O O Si O O O Si Si O Si Si Si O Si O Si O O O O O Hf O O O Hf O Hf O O O O O O O Hf O O O Hf Hf O O O O Hf O O O O O O Hf Hf O Hf O Hf O O Hf O O Hf Hf O O Hf O Hf O Hf O Hf O Hf O O Hf O Hf O O Hf O O O O O O O Hf Hf O O La O O O O Gd O O Gd La O Gd La O O La O Gd", "tags": "10101100000011110010110100110001001100111010000101011100101101001011011021122222121211221221222121211111111222211122211221121112221212122121121111111111111111111111", "positions_angstrom": [[7.957, 5.949, 12.303], [6.463, 9.793, 5.145], [1.87, 8.109, 19.111], [7.145, 3.904, 5.526], [4.219, 5.703, 12.246], [9.446, 0.884, 8.938], [5.062, 9.721, 5.983], [4.737, 3.018, 6.069], [2.286, 0.317, 6.063], [1.471, 7.931, 7.332], [6.609, 5.971, 8.418], [3.157, 4.156, 7.799], [2.708, 5.564, 11.762], [7.811, 5.125, 10.973], [1.316, 8.248, 8.928], [1.822, 4.569, 12.684], [5.326, 6.929, 8.044], [5.747, 4.28, 6.261], [0.753, 4.087, 15.11], [3.699, 2.698, 7.259], [1.295, 9.581, 9.866], [2.626, 5.084, 10.189], [3.79, 0.089, 5.427], [0.685, 3.72, 13.46], [8.681, 3.822, 6.094], [6.807, 9.943, 8.412], [10.294, 10.25, 9.681], [2.547, 10.556, 9.396], [4.597, 8.189, 5.873], [6.177, 4.528, 7.812], [0.676, 4.201, 8.438], [3.35, 1.436, 9.683], [8.748, 3.639, 7.714], [8.982, 10.395, 5.206], [7.118, 3.727, 11.424], [6.786, 5.921, 9.985], [1.889, 9.407, 6.774], [8.011, 6.479, 7.697], [9.651, 2.309, 9.666], [7.737, 0.778, 8.894], [2.155, 4.079, 9.083], [4.516, 2.015, 8.478], [1.122, 2.161, 13.234], [9.978, 0.842, 7.422], [9.97, 1.032, 5.806], [5.452, 10.163, 7.522], [8.366, 7.775, 5.383], [2.208, 2.567, 9.671], [2.732, 6.909, 7.079], [1.45, 9.38, 11.447], [0.962, 0.732, 5.198], [8.58, 9.143, 14.869], [4.256, 1.471, 10.996], [10.744, 0.882, 13.824], [9.45, 2.54, 5.447], [2.49, 1.681, 6.936], [0.989, 4.24, 18.637], [7.912, 9.303, 5.724], [1.728, 8.254, 12.626], [6.56, 9.24, 9.815], [9.066, 6.73, 6.438], [10.232, 5.098, 15.959], [4.341, 6.862, 6.734], [4.889, 5.607, 5.829], [6.336, 9.419, 11.465], [9.337, 5.275, 5.756], [9.713, 3.798, 9.006], [0.582, 7.797, 13.66], [0.046, 7.358, 6.768], [1.953, 6.981, 11.647], [9.145, 4.856, 10.058], [7.828, 9.237, 7.358], [10.121, 9.757, 21.981], [7.508, 2.954, 19.156], [7.608, 5.534, 18.986], [0.733, 1.007, 21.701], [7.452, 8.006, 23.072], [6.301, 2.757, 23.511], [4.861, 2.755, 21.991], [3.493, 9.748, 23.454], [9.715, 9.839, 19.971], [1.048, 6.257, 23.517], [10.28, 1.262, 15.357], [6.301, 6.26, 23.511], [9.913, 2.592, 19.904], [7.272, 10.103, 18.594], [7.453, 4.507, 23.077], [3.491, 6.251, 23.465], [1.955, 0.726, 19.024], [0.734, 4.505, 21.704], [10.118, 2.757, 21.984], [0.73, 9.701, 18.695], [3.456, 1.005, 21.506], [5.981, 4.505, 21.695], [3.492, 2.747, 23.47], [3.28, 6.379, 17.9], [10.119, 6.257, 21.98], [9.139, 5.74, 14.996], [1.049, 2.754, 23.521], [9.498, 4.191, 17.099], [5.13, 0.938, 17.604], [9.735, 8.588, 17.647], [3.265, 2.619, 17.762], [4.732, 2.55, 16.546], [5.491, 6.269, 16.438], [1.119, 9.976, 16.733], [7.432, 0.335, 14.054], [5.982, 8.003, 21.686], [4.864, 6.253, 21.99], [3.458, 7.993, 21.505], [8.74, 2.76, 23.449], [3.902, 7.947, 19.168], [4.573, 9.784, 19.862], [5.498, 4.374, 17.303], [2.201, 8.002, 23.09], [2.199, 4.502, 23.097], [8.709, 4.507, 21.492], [7.576, 0.488, 16.128], [1.392, 6.087, 18.491], [8.708, 1.011, 21.492], [7.45, 1.007, 23.074], [5.081, 6.302, 19.807], [8.428, 1.112, 19.437], [8.74, 9.757, 23.442], [9.288, 4.345, 19.183], [5.626, 9.884, 14.722], [3.851, 1.132, 19.303], [3.456, 4.494, 21.513], [1.05, 9.754, 23.518], [4.866, 9.753, 21.983], [9.32, 0.553, 13.111], [2.201, 1.003, 23.092], [6.549, 7.777, 17.186], [0.737, 8.007, 21.696], [6.003, 4.42, 19.329], [6.301, 9.757, 23.504], [8.741, 6.261, 23.444], [10.141, 6.208, 19.724], [8.711, 8.005, 21.489], [4.154, 8.895, 17.393], [4.875, 2.781, 19.899], [5.979, 1.007, 21.689], [9.458, 10.132, 16.352], [6.051, 9.767, 16.884], [9.685, 3.904, 12.992], [3.826, 1.983, 14.991], [1.028, 2.315, 17.244], [0.704, 6.254, 16.628], [4.12, 6.934, 15.287], [4.811, 9.143, 11.792], [6.827, 2.205, 14.19], [5.111, 7.349, 13.316], [9.751, 0.879, 17.965], [7.226, 8.534, 12.465], [6.338, 2.041, 10.474], [8.132, 7.89, 19.17], [1.445, 10.285, 13.904], [8.952, 7.462, 13.61], [2.246, 8.18, 15.774], [6.735, 0.473, 11.86], [3.089, 8.468, 13.498], [3.648, 0.423, 13.355], [6.43, 5.903, 14.771], [7.713, 4.18, 13.861]]}, "run_times": ["melt and quench of 2 cells with the learned potential PET-MAD, 64 runs (164 atoms): 2,233 to 5,214 s each on 4 vCPUs (AMD EPYC, Intel Xeon).", "r²SCAN relaxation in VASP, 128 runs (164 atoms): 1,324 to 6,794 s each on 16 vCPUs (AMD EPYC, Intel Xeon).", "HSE06 single point in VASP, 4 runs (164 atoms): 1,535 to 2,508 s each on 16 vCPUs (AMD EPYC)."]}